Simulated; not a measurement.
{"formula": "Ba2Au3InBi4", "space_group": "P-4m2", "property": "plasma frequency and Fermi velocity", "method": {"name": "r²SCAN+rVV10", "program": "The DFT code and BoltzTraP2 26.3.1", "known_error": "In our tests on 28 metals, its plasma frequencies missed the measured ones by 13% in the median and were mostly too high, most of all in the magnets Fe and FeSn, at 1.7 and 2.6 times the measured."}, "notes": ["BoltzTraP2 interpolated the bands from 455 irreducible k-points. The sums over the Fermi surface are at 300 K, without spin–orbit coupling. The plasma frequency is Drude's, unscreened. All electrons are taken to have one mean free path λ, which isn't calculated. Correlations that make electrons heavier are left out."], "values": {"plasma_frequency_eV": 4.18, "rms_fermi_velocity_1e5_m_per_s": 8.4, "resistivity_times_mean_free_path_1e-16_ohm_m2": 24.8, "lowest_plasma_frequency_eV": 1.2, "highest_plasma_frequency_eV": 5.05, "resistivity_times_mean_free_path_along_best_axis_1e-16_ohm_m2": 17.2, "resistivity_times_mean_free_path_along_worst_axis_1e-16_ohm_m2": 218}, "structure": {"cell": {"a": 5.129, "c": 11.314}, "sites": [["Ba", "2g", 0, 0.5, 0.2481], ["Au", "1a", 0, 0, 0], ["Au", "2g", 0, 0.5, 0.62], ["In", "1b", 0.5, 0.5, 0], ["Bi", "1c", 0.5, 0.5, 0.5], ["Bi", "1d", 0, 0, 0.5], ["Bi", "2g", 0, 0.5, 0.8663]], "relaxed_in": "r²SCAN+rVV10", "starting_structure": "a calculated one from the Alexandria database"}, "ground_state": {"method": "r²SCAN+rVV10", "program": "dft", "energy_above_hull_meV_per_atom": 83, "magnetic_order": "none"}, "notes_on_the_results": {"notes": ["The plasma frequency is 5.05 eV in the ab plane and 1.20 along c, with a root mean square of 4.18. On their own k-mesh, these sums have 0.28 states per eV and atom at the Fermi level.", "The resistivity times λ is 17.2 × 10⁻¹⁶ Ω m² in the ab plane and 218 along c, with a harmonic mean of 24.8."]}, "run_times": {"this_property": ["r²SCAN+rVV10 single point with band energies, 7 runs (10 atoms, 144 k-points): from 12 s (bands at 40 k-points) to 64 s (bands at 320 k-points) on 16 vCPUs, summing to 4.2 min.", "BoltzTraP2, band interpolation and Boltzmann transport, 4 runs (10 atoms, 5 bands): from 4 s (192 irreducible k-points) to 6 s (40 irreducible k-points) on 4 vCPUs (AMD EPYC), summing to 20 s.", "Together these used 68 vCPU-minutes."]}}